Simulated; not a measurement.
{"formula": "V3Ge", "space_group": "Pm-3n", "property": "relaxed structure and ground state", "method": {"name": "AM05", "program": "VASP 6.6.1", "in_general": "The crystal is relaxed with density functional theory in VASP, a plane-wave PAW code, using AM05, a GGA functional, with spin. DFT starts from a learned potential's guess (PET-MAD or PET-OMat) where that lies near the starting structure, and from the starting structure too where the guess goes far. A few collinear magnetic orders are tried wherever a moment survives, and the relaxation keeps the starting symmetry unless such an order lowers it. All this is at 0 K, for perfectly ordered crystals, without zero-point energy, spin–orbit coupling, a Hubbard U or long-range dispersion forces. VASP gives the energies, forces and stresses, and our own optimiser moves the atoms and the cell, with the stress corrected for the finite cutoff."}, "structure": {"cell": {"a": 4.699}, "sites": [["V", "6c", 0.25, 0, 0.5], ["Ge", "2a", 0, 0, 0]], "relaxed_in": "AM05", "starting_structure": "a measured one from the Crystallography Open Database", "before_relaxation": {"space_group": "Pm-3n", "cell": {"a": 4.775}, "sites": [["V", "6c", 0.25, 0, 0.5], ["Ge", "2a", 0, 0, 0]]}}, "values": {"volume_Å3_per_atom": 12.97, "density_g_per_cm3": 7.22, "formation_energy_eV_per_atom": -0.398, "band_gap_eV": 0.0, "magnetic_order": "none"}, "measured": ["Measured at an unlisted temperature: a = 4.775 Å (Soviet Physics - Solid State (New York) 20, 2090, 1978; COD 1538974). The relaxed volume is 4.7% smaller."], "notes_on_the_results": {"notes": ["Relaxed V₃Ge: space group Pm-3n, 8 atoms in the primitive cell, 12.97 Å³ per atom, 7.22 g/cm³", "Neighbours: V has 10 V (2 at 2.35 and 8 at 2.88 Å) and 4 Ge at 2.63 Å. Ge has 12 V at 2.63 Å [icosahedron].", "Formation energy: −0.398 eV per atom, from bcc V (space group Im-3m) and Ge (space group Fd-3m).", "Magnetism: no moments. No lower state came from starting with parallel or opposed spins. The first, coarse run had moments, which died in the relaxation.", "Band gap (AM05): none, so it is a metal. The density of states at the Fermi level, averaged over about 0.1 eV, is 1.85 per eV per atom."]}, "run_times": {"this_calculation": ["VASP, AM05 single point, 6 runs (8 atoms): from 33 s (256 k-points, light settings) to 69 s (256 k-points, spin-polarised, light settings) on 16 vCPUs, summing to 4.5 min.", "VASP, AM05 single point, 3 runs (16 atoms, 128 k-points, spin-polarised, light settings): 2.5 to 3.2 min each on 32 vCPUs (AMD EPYC), summing to 8.9 min.", "The learned potential PET-OMat, finite-difference Hessian to precondition DFT's relaxation, 2 runs (8 atoms): 8 to 9 s each on 4 vCPUs (AMD EPYC).", "VASP, AM05 relaxation, 2 runs (8 atoms, 256 k-points, spin-polarised, 3 steps): 3.0 to 3.6 min each on 16 vCPUs (AMD EPYC).", "VASP, AM05 single point with band energies (8 atoms, 500 k-points, bands at 72 k-points): 1.7 min on 16 vCPUs (AMD EPYC).", "Together these used 8.1 vCPU-hours."]}}